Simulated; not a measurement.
{"material": "amorphous Sb₂₅Se₅₄Te₂₁", "nominal_atomic_percent": {"Sb": 25.0, "Se": 54.0, "Te": 21.0}, "how_its_cells_were_made": "A learned potential (a NEP) cooled 6 melts of about 100 atoms (starting temperature 1200 K) at 0.7 K/ps, under 0.3 GPa, and another, PET-MAD, annealed them. VASP, in r²SCAN+rVV10 without spin, then relaxed each glass's atoms and volume at 0 K. The melts were cooled under a load, which was chosen to bring six trial glasses near their measured densities. So fast a quench leaves more disorder than a real glass has, and the composition may really crystallise or unmix.", "cell": "Number 3 of 6. One cell's values scatter about the glass's.", "atoms_in_the_cell": {"Sb": 24, "Se": 52, "Te": 20}, "structure": {"method": "A learned potential's quench, last relaxed in r²SCAN+rVV10 by our DFT code.", "cubic_cell_side_angstrom": 14.429, "positions_angstrom": {"Sb": [[4.81, 12.77, 11.3], [11.44, 10.09, 10.09], [13.28, 4.55, 5.1], [13.85, 1.01, 3.84], [6.82, 5.26, 7.91], [9.3, 5.74, 0.82], [12.94, 2.31, 8.42], [13.79, 11.42, 1.7], [5.86, 8.43, 14.2], [7.48, 2.84, 11.84], [9.36, 3.97, 4.07], [8.85, 6.91, 11.63], [2.63, 5.42, 7.25], [5.68, 1.48, 8.63], [11.04, 13.39, 7.83], [0.59, 3.7, 0.88], [3.13, 1.86, 11.52], [4.16, 9.88, 9.12], [11.37, 12.23, 4.29], [0.06, 4.45, 11.57], [7.51, 11.89, 0.68], [11.85, 8.51, 13.81], [2.99, 8.83, 2.06], [5.31, 6.75, 4.59]], "Se": [[3.3, 0.73, 5.76], [12.73, 3.07, 2.71], [8.58, 13.52, 6.52], [0.45, 2.56, 5.87], [13.84, 13.97, 0.94], [9.38, 8.37, 9.04], [7.31, 0.52, 10.37], [8.3, 2.47, 1.82], [8.12, 2.91, 7.56], [5.04, 4.07, 9.81], [2.38, 11.41, 1.47], [1.23, 2.75, 9.97], [0.03, 6.25, 0.31], [11.78, 6.53, 3.12], [5.22, 4.51, 5.96], [10.27, 10.01, 12.37], [2.8, 4.13, 13.63], [7.42, 5.41, 13.45], [11.49, 0.41, 4.76], [8.68, 13.59, 13.48], [7.46, 5.28, 2.84], [11.36, 3.57, 6.58], [9.64, 11.85, 9.52], [9.05, 8.33, 0.95], [11.2, 6.19, 12.84], [6.73, 10.66, 13.0], [8.39, 10.97, 3.91], [2.33, 6.85, 9.7], [6.12, 11.58, 9.43], [3.54, 0.05, 9.55], [12.4, 4.41, 10.08], [13.57, 2.8, 13.36], [3.25, 7.64, 6.1], [7.79, 2.31, 5.33], [12.9, 12.5, 11.04], [2.96, 10.98, 11.18], [5.2, 13.09, 0.63], [10.9, 0.99, 9.4], [9.03, 4.83, 10.0], [5.9, 1.59, 13.56], [5.98, 8.02, 11.01], [3.24, 8.45, 13.96], [9.95, 2.42, 12.75], [11.2, 12.17, 1.72], [13.94, 8.78, 12.12], [14.02, 13.97, 7.47], [5.54, 9.26, 2.34], [1.88, 14.26, 12.62], [3.74, 5.83, 2.69], [14.0, 11.76, 4.3], [8.8, 6.16, 5.99], [2.76, 11.28, 7.29]], "Te": [[14.26, 6.39, 7.49], [11.61, 8.92, 6.23], [14.19, 11.19, 12.82], [8.68, 10.96, 6.43], [10.24, 8.66, 3.54], [4.25, 6.2, 11.24], [0.59, 12.81, 9.45], [4.9, 3.46, 0.56], [4.43, 10.76, 5.38], [5.63, 14.14, 6.43], [6.34, 9.29, 6.87], [10.45, 6.29, 7.97], [1.8, 0.45, 0.67], [2.09, 4.36, 4.22], [2.58, 12.71, 3.66], [3.81, 2.03, 3.55], [5.23, 13.78, 3.04], [14.32, 8.62, 5.77], [9.89, 1.0, 0.43], [14.22, 7.27, 2.68]]}}, "density": {"method": "The volume that VASP's r²SCAN+rVV10 gave after the learned potential's quench.", "known_error": "It was about 4% under the measured density in 32 chalcogenide glasses and films.", "g_per_cm3": 5.3}, "thermal_conductivity": {"method": "Calculated by the harmonic theory of Allen and Feldman, in r²SCAN+rVV10 without spin, by our plane-wave PAW DFT code. That relaxed the cell's atoms again at its volume, to 0.003 eV/Å, and found its force constants by perturbation theory, at 300 eV and Γ. They were interpolated to 4×4×4 wavevectors. The long-ranged forces of the Born charges are left out in this cell, where the filled and empty levels at that k-point, which may be a defect's, lie within 0.5 eV, and the levels there are smeared by 0.05 eV. A mode's diffusivity sums its couplings to the others by the heat flux, and we gave that sum's delta function a Gaussian's standard deviation of 0.32 meV, which is four spacings of the lower half of the modes. The modes have Bose–Einstein statistics, and the structure is frozen at every temperature. Anharmonicity, the long free paths of sound waves, any electrons' heat and a film's interfaces are left out.", "known_error": "It usually reads low, and it failed its check on changes. For about 35 chalcogenide glasses and films at room temperature, it gave a median of about 0.75 of the measured value, and 0.6 to 1.15 for eight in ten. Most bulk selenides read about 0.7, as did Ge₂Sb₂Te₅, the best-measured film, while one laboratory's films and two Te-rich glasses mostly read high. It followed the changes among bulk Ge–Ga–Se glasses, but among like tellurides it did worse than assuming none. Other temperatures are unchecked, and many such glasses soften or crystallise below 600 K.", "cautions": ["Some of these results are doubtful; see the notes after them."], "at_300_k_w_per_m_k": 0.166, "along_x_y_and_z_at_300_k_w_per_m_k": [0.167, 0.151, 0.179], "by_temperature_w_per_m_k": {"100 K": 0.153, "150 K": 0.161, "200 K": 0.164, "250 K": 0.165, "300 K": 0.166, "400 K": 0.167, "500 K": 0.167, "600 K": 0.168}, "notes_on_the_results": {"cautions": ["In this cell, some interpolated modes away from Γ are imaginary, and are left out."]}}, "run_times": ["r²SCAN+rVV10 relaxation, perturbation theory and Allen–Feldman sums in our DFT code (96 atoms): 901 s on 16 vCPUs (AMD EPYC)."]}